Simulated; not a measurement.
{"formula": "Mg4PdPtGe2", "space_group": "P-6m2", "property": "band gap", "method": {"name": "HSE06, without phonons or spin–orbit coupling", "program": "dft", "known_error": "In our tests HSE06 closed several narrow gaps, of up to 0.3 eV, and an optical one of 0.75 eV. A zero can also be false where the real crystal has a lower symmetry."}, "structure": {"cell": {"a": 4.382, "c": 8.516}, "sites": [["Mg", "2g", 0, 0, 0.3337], ["Mg", "2h", "1/3", "2/3", 0.1662], ["Pd", "1a", 0, 0, 0], ["Pt", "1d", "1/3", "2/3", 0.5], ["Ge", "1e", "2/3", "1/3", 0], ["Ge", "1f", "2/3", "1/3", 0.5]], "relaxed_in": "r²SCAN", "starting_structure": "a calculated one from the Open Quantum Materials Database"}, "values": {"band_gap_eV": 0.0, "band_gap_with_spin_orbit_eV": null}, "ground_state": {"method": "r²SCAN", "program": "dft", "energy_above_hull_meV_per_atom": 47, "band_gap_eV": 0.0, "band_gap_with_spin_orbit_eV": 0.0, "magnetic_order": "none"}, "notes_on_the_results": {"notes": ["HSE06 with spin–orbit coupling wasn't run, since so plain a metal would have no gap with it either."]}, "run_times": {"this_property": ["HSE06 single point with band energies (8 atoms, 144 k-points, bands at 4 k-points): 36 s on 16 vCPUs (AMD EPYC)."]}}